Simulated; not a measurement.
{"material": "amorphous Hf₀.₈Al₀.₂O₁.₉ on monolayer WSe₂", "family": "amorphous insulators on monolayer channels", "design": {"channel": "WSe2", "host": "Hf", "guest": "Al", "share": 0.2, "nitrogen": 0}, "what": "one periodic stack of amorphous Hf₀.₈Al₀.₂O₁.₉ and monolayer WSe₂, with two interfaces", "formula": "Al8Hf32W12H8O80Se24", "method": "A stack is periodic, with one perfect trigonal prismatic sheet of 12 formula units between the two faces of a film of the insulator. The film was melted and quenched alone by the learned potential PET-MAD, with every mass set to 25 u, and four hydrogens on each face, which extra anions balance (two H₂O in an oxide). Restraints kept it within 21 Å, the anions apart, and each hydrogen on an anion near its face. That potential, with D3's dispersion, laid the sheet on the film and set the stack's height. Then r²SCAN+rVV10 relaxed its atoms for up to about eight steps at Γ, and r²SCAN at one other k-point lined up the sheet and the film's middle by the potentials at their atoms. The insulator's edges are medians over 6 cells of the glass alone, which PET-MAD quenched and r²SCAN relaxed. They are from PBE0 with 1/ε∞ of exact exchange, in one snapshot of PET-MAD's zero-point and 300 K vibrations. The sheet is cut from the 2H crystal, as r²SCAN+rVV10 relaxes that. Its edges are the free sheet's in HSE06, each moved as spin–orbit coupling moves r²SCAN's. The code is our DFT code, but for the crystal, the spin–orbit shifts and the glass's ε∞, which are VASP's.", "check_against_measurements": {"summary": "This method failed its check, against 20 barriers for holes by photoemission on MoS₂ and WS₂ of one or more layers. A change of insulator was 1.31 eV off (root mean square), where 0.5 was allowed and predicting no change gives 1.28. The values were 1.0 eV off, and the worst, one each of TiO₂ and ZnO, 2.5 eV. Three changes of channel on silica were 0.95 eV off, against 0.57. Six conduction edges by internal photoemission were from 0.4 eV too low to 1.4 eV too high. These figures are from before hydrogen was tethered to the anions in the melt. The channel's gap, which the barrier for electrons subtracts, is unchecked, as are the density, the permittivity and the bonds.", "properties": {}}, "caveats": ["The barriers rest on the dipoles of the film's faces, which the potential and the assumed amount of hydrogen set, and the standard errors leave that out. The potential feels no long-range field, and nothing keeps a film unpolarised. So a stack's barriers are for the film's middle, between faces whose own can differ by 2 eV. An insulator that is grown on a sheet may meet it quite differently, and its screening of the sheet's gap isn't included.", "A stack has a gap if r²SCAN gives it over 0.3 eV at its one k-point. The others are averaged in, and the mean is unsound if they are the majority.", "By our own rule, a cell is partly crystallised if its cations' strongest Bragg peak is over half a perfect crystal's. Glassy ones have 0.15 to 0.4 of it, and some lie between.", "The hybrid's gaps of these glasses can miss those of real films by about 2 eV either way. Silica's is 9.9 eV against a measured 8.9 (Afanas'ev and Stesmans, 2000).", "The quick quench leaves defects in some films, such as molecules of water, or silicon with under four anions."], "this_stack": {"electron_barrier_ev": 1.601, "hole_barrier_ev": 3.026, "r2scan_gap_at_one_k_point_ev": 2.25}, "mean_of_all_stacks": {"electron_barrier_ev": 1.504, "hole_barrier_ev": 3.123, "percent_with_a_gap": 100.0}, "partly_crystallised": false, "strongest_bragg_peak_of_the_cations": 0.274, "closest_pair_across_without_hydrogen": {"atoms": "Se–O", "angstrom": 2.98}, "hydrogens_on_no_anion": 0, "oxygens_with_two_or_more_hydrogens": 1, "quench_ps": 13.8, "structure_from_learned_potential": {"lattice_angstrom": [[11.424, 0.0, 0.0], [-5.712, 9.894, 0.0], [0.0, 0.0, 22.271]], "sites_fractional": [["W", 0.1831, 0.6519, 0.074], ["Se", 0.8467, 0.3175, 0.9983], ["Se", 0.8482, 0.3175, 0.147], ["W", 0.3481, 0.9857, 0.074], ["Se", 0.0156, 0.6519, 0.0002], ["Se", 0.0143, 0.6495, 0.1489], ["W", 0.1824, 0.1517, 0.0724], ["Se", 0.849, 0.8175, 0.0001], ["Se", 0.8473, 0.8177, 0.1495], ["W", 0.3491, 0.4851, 0.0723], ["Se", 0.0135, 0.1497, 0.9981], ["Se", 0.0178, 0.1532, 0.1466], ["W", 0.5129, 0.816, 0.074], ["Se", 0.1818, 0.486, 0.998], ["Se", 0.1832, 0.484, 0.1467], ["W", 0.5136, 0.3171, 0.0733], ["Se", 0.1807, 0.9831, 0.999], ["Se", 0.1815, 0.9865, 0.1487], ["W", 0.681, 0.6513, 0.074], ["Se", 0.3487, 0.318, 0.9976], ["Se", 0.3474, 0.3185, 0.1475], ["W", 0.8495, 0.984, 0.0743], ["Se", 0.516, 0.6524, 0.9983], ["Se", 0.5136, 0.65, 0.1485], ["W", 0.6799, 0.1517, 0.0737], ["Se", 0.348, 0.8187, 0.9991], ["Se", 0.3493, 0.8195, 0.1484], ["W", 0.8468, 0.4836, 0.0738], ["Se", 0.514, 0.1504, 0.9986], ["Se", 0.5144, 0.1523, 0.1489], ["W", 0.0148, 0.8186, 0.0748], ["Se", 0.6806, 0.4843, 0.9995], ["Se", 0.6799, 0.4838, 0.1481], ["W", 0.0154, 0.3183, 0.0723], ["Se", 0.6808, 0.9823, 0.0016], ["Se", 0.6805, 0.9842, 0.1478], ["O", 0.7992, 0.2728, 0.3419], ["Hf", 0.5523, 0.1994, 0.629], ["Al", 0.9215, 0.3771, 0.3933], ["O", 0.9612, 0.584, 0.677], ["O", 0.8422, 0.6275, 0.8815], ["O", 0.9319, 0.8783, 0.6324], ["O", 0.5685, 0.7703, 0.4376], ["O", 0.9615, 0.3499, 0.6806], ["O", 0.3787, 0.1209, 0.406], ["O", 0.17, 0.8797, 0.6778], ["Hf", 0.3479, 0.2715, 0.5475], ["O", 0.4318, 0.0029, 0.8154], ["Hf", 0.7898, 0.2176, 0.5279], ["O", 0.3284, 0.5426, 0.4573], ["O", 0.471, 0.7203, 0.5437], ["Hf", 0.112, 0.3476, 0.6345], ["Hf", 0.3919, 0.3162, 0.3963], ["O", 0.7628, 0.5218, 0.3962], ["O", 0.4147, 0.9967, 0.6444], ["Hf", 0.3517, 0.9913, 0.735], ["Hf", 0.8401, 0.7488, 0.8159], ["Hf", 0.7995, 0.0837, 0.6839], ["O", 0.0074, 0.5512, 0.3725], ["O", 0.6985, 0.0449, 0.4881], ["Hf", 0.7335, 0.082, 0.3188], ["O", 0.9765, 0.0739, 0.4765], ["O", 0.3141, 0.4282, 0.6566], ["Hf", 0.0365, 0.5975, 0.2877], ["O", 0.9912, 0.4619, 0.8377], ["Hf", 0.7696, 0.9291, 0.4579], ["Hf", 0.6489, 0.5334, 0.7059], ["Al", 0.3328, 0.6729, 0.7595], ["O", 0.8212, 0.3463, 0.4589], ["O", 0.2273, 0.7294, 0.2749], ["O", 0.3203, 0.8818, 0.5112], ["O", 0.5269, 0.3066, 0.3289], ["Hf", 0.1536, 0.3986, 0.4886], ["Hf", 0.8563, 0.0544, 0.8211], ["O", 0.1313, 0.2667, 0.7179], ["Hf", 0.816, 0.4692, 0.839], ["O", 0.4049, 0.6534, 0.3299], ["O", 0.1361, 0.7476, 0.5859], ["Hf", 0.5273, 0.5859, 0.4842], ["Hf", 0.9152, 0.7197, 0.3938], ["O", 0.424, 0.4745, 0.556], ["Hf", 0.2392, 0.9466, 0.4461], ["O", 0.4548, 0.7102, 0.6996], ["Hf", 0.4241, 0.6131, 0.6207], ["Hf", 0.3591, 0.7355, 0.475], ["O", 0.0467, 0.4297, 0.2691], ["O", 0.7944, 0.7968, 0.3964], ["O", 0.8663, 0.1432, 0.2532], ["O", 0.7199, 0.0829, 0.8736], ["O", 0.2463, 0.2694, 0.4615], ["O", 0.6796, 0.3062, 0.5531], ["O", 0.6917, 0.7144, 0.7545], ["O", 0.1581, 0.5902, 0.4934], ["Al", 0.5845, 0.7857, 0.7573], ["Al", 0.0564, 0.6542, 0.5215], ["O", 0.0949, 0.9642, 0.3921], ["O", 0.6327, 0.6429, 0.6349], ["Hf", 0.0151, 0.0386, 0.5634], ["Al", 0.4371, 0.1229, 0.329], ["O", 0.4537, 0.7002, 0.8121], ["Hf", 0.595, 0.6985, 0.3456], ["O", 0.7861, 0.5536, 0.7691], ["Hf", 0.0557, 0.972, 0.7047], ["O", 0.2173, 0.568, 0.6199], ["O", 0.6958, 0.907, 0.6488], ["Al", 0.6787, 0.4681, 0.3216], ["Hf", 0.3256, 0.2903, 0.7089], ["Hf", 0.0463, 0.3488, 0.7734], ["O", 0.9838, 0.3507, 0.5566], ["O", 0.2834, 0.7905, 0.7417], ["O", 0.6966, 0.4018, 0.6632], ["O", 0.8253, 0.8882, 0.8608], ["O", 0.0074, 0.8453, 0.7729], ["O", 0.1673, 0.007, 0.517], ["O", 0.8464, 0.0584, 0.3813], ["O", 0.7334, 0.1833, 0.6232], ["O", 0.6591, 0.2944, 0.847], ["O", 0.5501, 0.1581, 0.7231], ["O", 0.5131, 0.5196, 0.3969], ["Hf", 0.2544, 0.9551, 0.5901], ["Hf", 0.3996, 0.819, 0.3186], ["O", 0.1729, 0.5406, 0.7409], ["O", 0.7129, 0.62, 0.5002], ["O", 0.6642, 0.9658, 0.7631], ["O", 0.9148, 0.021, 0.7375], ["O", 0.2833, 0.019, 0.2935], ["O", 0.0378, 0.3192, 0.4167], ["Al", 0.7574, 0.8122, 0.6141], ["O", 0.2534, 0.1004, 0.7434], ["O", 0.0201, 0.0326, 0.3014], ["O", 0.892, 0.5397, 0.5473], ["O", 0.8337, 0.2106, 0.7695], ["O", 0.0074, 0.7675, 0.3123], ["Hf", 0.1528, 0.6827, 0.6712], ["O", 0.44, 0.2966, 0.6391], ["O", 0.8113, 0.465, 0.2785], ["O", 0.5087, 0.3645, 0.4821], ["Hf", 0.7203, 0.4531, 0.4875], ["O", 0.4847, 0.4265, 0.7511], ["O", 0.1797, 0.0884, 0.6235], ["O", 0.6642, 0.6039, 0.2962], ["O", 0.0463, 0.753, 0.461], ["Al", 0.1159, 0.9506, 0.3114], ["O", 0.3305, 0.8322, 0.4], ["O", 0.4159, 0.1387, 0.5571], ["O", 0.5304, 0.0413, 0.3165], ["O", 0.2459, 0.4453, 0.8335], ["O", 0.9514, 0.1331, 0.6218], ["O", 0.6171, 0.8748, 0.3088], ["O", 0.1623, 0.2741, 0.5589], ["O", 0.8097, 0.883, 0.5408], ["O", 0.2301, 0.2591, 0.3476], ["Hf", 0.0579, 0.1384, 0.3909], ["Hf", 0.8637, 0.4252, 0.6264], ["Hf", 0.6219, 0.1274, 0.8034], ["O", 0.0273, 0.216, 0.8374], ["H", 0.8056, 0.3792, 0.2944], ["H", 0.9865, 0.0634, 0.2687], ["H", 0.1343, 0.4377, 0.2736], ["H", 0.9279, 0.241, 0.2547], ["H", 0.0732, 0.5384, 0.8523], ["H", 0.3366, 0.5286, 0.8343], ["H", 0.6692, 0.017, 0.9044], ["H", 0.2372, 0.3846, 0.8655]]}, "structure_after_r2scan": {"lattice_angstrom": [[11.424, 0.0, 0.0], [-5.712, 9.894, 0.0], [0.0, 0.0, 22.271]], "sites_fractional": [["W", 0.1896, 0.6257, 0.0732], ["Se", 0.8539, 0.2921, 0.9967], ["Se", 0.8537, 0.2929, 0.1463], ["W", 0.3548, 0.9581, 0.0727], ["Se", 0.0226, 0.626, 0.9984], ["Se", 0.0205, 0.6243, 0.1478], ["W", 0.1883, 0.1251, 0.0717], ["Se", 0.8556, 0.7929, 0.9981], ["Se", 0.8539, 0.7913, 0.1487], ["W", 0.356, 0.4582, 0.0715], ["Se", 0.0204, 0.1244, 0.997], ["Se", 0.0236, 0.1265, 0.1468], ["W", 0.5202, 0.7897, 0.0725], ["Se", 0.1881, 0.4592, 0.9972], ["Se", 0.19, 0.4575, 0.1465], ["W", 0.5204, 0.2907, 0.0718], ["Se", 0.1875, 0.9571, 0.9974], ["Se", 0.1879, 0.9593, 0.1476], ["W", 0.6882, 0.6257, 0.0724], ["Se", 0.3545, 0.2911, 0.9964], ["Se", 0.3546, 0.2914, 0.147], ["W", 0.856, 0.9582, 0.0733], ["Se", 0.5222, 0.6253, 0.9966], ["Se", 0.5209, 0.6239, 0.1477], ["W", 0.6875, 0.1255, 0.0722], ["Se", 0.3545, 0.7914, 0.9974], ["Se", 0.3571, 0.7929, 0.1478], ["W", 0.8534, 0.4582, 0.0722], ["Se", 0.5206, 0.1238, 0.9969], ["Se", 0.5214, 0.1255, 0.1477], ["W", 0.0207, 0.7922, 0.0731], ["Se", 0.6868, 0.458, 0.9973], ["Se", 0.6859, 0.4577, 0.1469], ["W", 0.0208, 0.2919, 0.072], ["Se", 0.6879, 0.9562, 0.9994], ["Se", 0.687, 0.9577, 0.1472], ["O", 0.8, 0.2795, 0.3416], ["Hf", 0.5489, 0.2069, 0.6288], ["Al", 0.9196, 0.3843, 0.3936], ["O", 0.9597, 0.5892, 0.6767], ["O", 0.8412, 0.6343, 0.8816], ["O", 0.9296, 0.8867, 0.634], ["O", 0.5676, 0.7786, 0.4389], ["O", 0.9579, 0.3547, 0.6817], ["O", 0.3774, 0.1309, 0.4076], ["O", 0.1663, 0.8874, 0.6787], ["Hf", 0.3452, 0.2788, 0.5468], ["O", 0.4284, 0.0129, 0.8162], ["Hf", 0.7865, 0.2242, 0.528], ["O", 0.3263, 0.5509, 0.4586], ["O", 0.4671, 0.7287, 0.5443], ["Hf", 0.1098, 0.3549, 0.6354], ["Hf", 0.39, 0.3256, 0.3958], ["O", 0.7597, 0.5288, 0.3965], ["O", 0.4105, 0.0044, 0.6446], ["Hf", 0.349, 0.9993, 0.7356], ["Hf", 0.8392, 0.7573, 0.8169], ["Hf", 0.7972, 0.0922, 0.6846], ["O", 0.0049, 0.558, 0.3728], ["O", 0.6967, 0.052, 0.4882], ["Hf", 0.7341, 0.0894, 0.3187], ["O", 0.9748, 0.0814, 0.4772], ["O", 0.3118, 0.4371, 0.6581], ["Hf", 0.0365, 0.604, 0.2879], ["O", 0.9943, 0.4739, 0.8372], ["Hf", 0.769, 0.9369, 0.4583], ["Hf", 0.6516, 0.544, 0.7061], ["Al", 0.3314, 0.6802, 0.7596], ["O", 0.8183, 0.3528, 0.459], ["O", 0.2261, 0.7385, 0.2754], ["O", 0.3159, 0.8881, 0.5127], ["O", 0.5257, 0.3149, 0.3298], ["Hf", 0.1513, 0.4084, 0.4899], ["Hf", 0.8519, 0.0614, 0.8228], ["O", 0.127, 0.2706, 0.7177], ["Hf", 0.8176, 0.4787, 0.8386], ["O", 0.4015, 0.6655, 0.3353], ["O", 0.1312, 0.7543, 0.5867], ["Hf", 0.5253, 0.594, 0.485], ["Hf", 0.9129, 0.7266, 0.3939], ["O", 0.4212, 0.4824, 0.5571], ["Hf", 0.2385, 0.9548, 0.4466], ["O", 0.4538, 0.7183, 0.6997], ["Hf", 0.4217, 0.6208, 0.6208], ["Hf", 0.3563, 0.7434, 0.4749], ["O", 0.0478, 0.4376, 0.2688], ["O", 0.7914, 0.8032, 0.3968], ["O", 0.8679, 0.1448, 0.2534], ["O", 0.7107, 0.0845, 0.8749], ["O", 0.2442, 0.2769, 0.4614], ["O", 0.6755, 0.3124, 0.5527], ["O", 0.6918, 0.7236, 0.755], ["O", 0.1546, 0.5981, 0.4937], ["Al", 0.5833, 0.7935, 0.7576], ["Al", 0.053, 0.6621, 0.5217], ["O", 0.0934, 0.9726, 0.3934], ["O", 0.631, 0.6513, 0.6351], ["Hf", 0.0119, 0.0457, 0.564], ["Al", 0.4373, 0.1315, 0.331], ["O", 0.4524, 0.707, 0.8121], ["Hf", 0.5934, 0.708, 0.3463], ["O", 0.789, 0.5637, 0.7687], ["Hf", 0.0539, 0.9838, 0.7061], ["O", 0.2141, 0.5748, 0.6194], ["O", 0.6942, 0.916, 0.6492], ["Al", 0.6773, 0.476, 0.3218], ["Hf", 0.3257, 0.3008, 0.7096], ["Hf", 0.0438, 0.3555, 0.7736], ["O", 0.9799, 0.3576, 0.5575], ["O", 0.2834, 0.7988, 0.7412], ["O", 0.6934, 0.4089, 0.6629], ["O", 0.8236, 0.8956, 0.8616], ["O", 0.0065, 0.8564, 0.774], ["O", 0.164, 0.0149, 0.5179], ["O", 0.8456, 0.065, 0.3817], ["O", 0.7313, 0.192, 0.6232], ["O", 0.6594, 0.3053, 0.8465], ["O", 0.5489, 0.1634, 0.723], ["O", 0.51, 0.5284, 0.3978], ["Hf", 0.2496, 0.9622, 0.591], ["Hf", 0.3982, 0.8301, 0.3191], ["O", 0.1718, 0.5474, 0.7404], ["O", 0.7111, 0.6272, 0.5004], ["O", 0.662, 0.9735, 0.7638], ["O", 0.9116, 0.0304, 0.7387], ["O", 0.2826, 0.0246, 0.2969], ["O", 0.0363, 0.3276, 0.4179], ["Al", 0.7557, 0.821, 0.615], ["O", 0.2524, 0.1102, 0.7433], ["O", 0.0211, 0.041, 0.3023], ["O", 0.8892, 0.5464, 0.5475], ["O", 0.8306, 0.2189, 0.7707], ["O", 0.006, 0.7745, 0.3131], ["Hf", 0.151, 0.691, 0.6713], ["O", 0.4354, 0.3026, 0.6391], ["O", 0.8111, 0.4756, 0.2782], ["O", 0.5062, 0.3734, 0.4827], ["Hf", 0.7171, 0.4596, 0.4876], ["O", 0.4886, 0.4345, 0.7506], ["O", 0.1758, 0.0957, 0.6244], ["O", 0.6597, 0.6104, 0.2972], ["O", 0.0434, 0.7606, 0.4613], ["Al", 0.1141, 0.9571, 0.3125], ["O", 0.3285, 0.8436, 0.4012], ["O", 0.4122, 0.1455, 0.557], ["O", 0.5313, 0.0509, 0.3185], ["O", 0.253, 0.4365, 0.8262], ["O", 0.9486, 0.1409, 0.6222], ["O", 0.6152, 0.8822, 0.3086], ["O", 0.1605, 0.2828, 0.5596], ["O", 0.8077, 0.8907, 0.5415], ["O", 0.2285, 0.27, 0.3477], ["Hf", 0.0579, 0.1472, 0.3916], ["Hf", 0.8609, 0.4312, 0.6262], ["Hf", 0.6187, 0.1364, 0.8044], ["O", 0.0228, 0.224, 0.8385], ["H", 0.8051, 0.3892, 0.2921], ["H", 0.9814, 0.0683, 0.2706], ["H", 0.1351, 0.4438, 0.2717], ["H", 0.9301, 0.2426, 0.2529], ["H", 0.0746, 0.5505, 0.8532], ["H", 0.339, 0.5226, 0.8318], ["H", 0.6565, 0.0102, 0.9017], ["H", 0.2335, 0.376, 0.8598]]}, "definitions": "The barrier for holes is the channel's valence edge less the insulator's, and that for electrons is the insulator's conduction edge less the channel's. By our own rule, the glass's valence edge passes over one filled level for every 20 anions, which in oxides usually puts it 0.2 to 0.7 eV under the highest, and with nitrogen can put it further. Its conduction edge passes over up to as many empty levels that are spread over fewer than ten atoms.", "run_times": ["r²SCAN and HSE06 on the channel in our DFT code, 2 runs (3 to 12 atoms): 24 to 45 s each on 16 vCPUs (AMD EPYC, Intel Xeon).", "melt, quench and vibrations of the glass with PET-MAD, 6 runs (116 atoms): 1,861 to 2,797 s each on 4 vCPUs (AMD EPYC).", "r²SCAN relaxation of the glass in our DFT code, 6 runs (116 atoms): 190 to 754 s each on 16 vCPUs (AMD EPYC, Intel Xeon).", "levels of the glass in our DFT code, once with HSE06 and twice with dielectric-dependent PBE0, 6 runs (116 atoms): 586 to 992 s each on 16 vCPUs (AMD EPYC, Intel Xeon).", "melt and quench of the film with PET-MAD, 16 runs (128 atoms): 2,129 to 2,770 s each on 4 vCPUs (AMD EPYC).", "relaxation of the sheet on the film with PET-MAD and D3, 16 runs (164 atoms): 267 to 908 s each on 4 vCPUs (AMD EPYC, Intel Xeon).", "r²SCAN+rVV10 relaxation of the stack in our DFT code, 16 runs (164 atoms): 98 to 241 s each on 16 vCPUs (AMD EPYC, Intel Xeon)."]}